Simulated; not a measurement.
{"formula": "La3BeAlS7", "space_group": "P6_3", "property": "refractive index and optical absorption", "method": {"name": "r²SCAN by independent particles, moved to HSE06's gap, without excitons, local fields, phonons or spin–orbit coupling", "program": "dft", "known_error": "In our tests on 54 crystals with direct gaps over 1.2 eV, it missed the refractive index measured below the gap by 3% on average, while Abbe numbers were about a quarter too high, and absorption near the edge was often only half the measured."}, "notes": ["r²SCAN misplaces the f levels of La, so the transitions from or to them are unreliable.", "The onsets share the error of HSE06's gap. In our tests on 150 semiconductors to which it gave 1 to 4 eV, HSE06 missed the measured gap by 0.3 eV on average, and was up to about 1 eV too narrow in ionic ones.", "Coordinates of k are in the reciprocal axes of the conventional cell.", "The remaining notes are on the crystal's structure and ground state.", "The gap in r²SCAN is typically 20 to 30% too narrow, by our tests."], "structure": {"cell": {"a": 10.198, "c": 5.989}, "sites": [["La", "6c", 0.1411, 0.3916, 0], ["Be", "2b", "1/3", "2/3", 0.4126], ["Al", "2a", 0, 0, 0.2956], ["S", "2b", "1/3", "2/3", 0.7633], ["S", "6c", 0.0785, 0.2153, 0.5527], ["S", "6c", 0.1125, 0.5925, 0.2845]], "relaxed_in": "r²SCAN", "starting_structure": "a calculated one from the Materials Project"}, "values": {"refractive_index_at_long_wavelengths": 2.47, "electronic_permittivity": 6.12, "refractive_index_at_589_nm": 2.61, "refractive_index_at_589_nm_by_polarisation": {"across c": 2.63, "along c": 2.58}, "birefringence_at_long_wavelengths": 0.041, "birefringence_at_589_nm": 0.05, "abbe_number": 14, "onset_of_direct_absorption_at_1_per_μm_eV": 3.37, "onset_above_band_gap_eV": 0.36, "onset_of_direct_absorption_at_10_per_μm_eV": 3.81, "direct_absorption_at_589_nm_per_μm": 0, "efficiency_of_an_ideal_solar_cell_0.5_μm_thick_by_direct_absorption_percent": 1.8}, "ground_state": {"method": "r²SCAN", "program": "dft", "energy_above_hull_meV_per_atom": 66, "magnetic_order": "none"}, "notes_on_the_results": {"notes": ["Every transition is moved up by 0.49 eV, which makes the least direct gap 3.27 eV, as in HSE06. The band gap in HSE06 is 3.01 eV, and without phonons nothing is absorbed between the two.", "The transition across r²SCAN's least direct gap, at a point near k = (0.25, 0.25, 0), is weak: its Kane energy 2|p|²/m is 0.02 eV, as a mean over polarisations (0.03 across c and 0.00 along c). The first transition at that point whose mean Kane energy is 1 eV or more lies 1.23 eV higher.", "Some polarisation reaches 1 per μm at 3.36 eV, and at 3.50 eV all of them do, a spread of 0.14 eV. By axis, it is first reached at 3.36 eV across c and 3.50 eV along c.", "Up to 10 eV, the mean ε₂, smoothed, has a peak of 9.1 at 7.4 eV.", "Sunlight (AM1.5G) offers 1.8 mA/cm² above the band gap of 3.01 eV, of which a film 500 nm thick on a mirror, with no reflection at its front, absorbs 0.7 by direct transitions. With only the radiative loss of a perfect absorber with that gap, a film's efficiency would be 1.8%.", "The remaining notes are on the crystal's structure and ground state.", "The crystal lies 66 meV per atom above another structure of this formula, one from the Materials Project in space group P6_3 too but with its atoms arranged differently."]}, "run_times": {"this_property": ["HSE06 single point with band energies (24 atoms, 36 k-points, bands at 4 k-points): 65 s on 32 vCPUs (Intel Xeon).", "r²SCAN single point with independent-particle optics, 2 runs (24 atoms, 45 k-points): 62 s (1 k-point for the optics, 118 empty bands) and 19 min (173 empty bands) on 4 vCPUs (AMD EPYC).", "Together these used 1.9 vCPU-hours."]}}